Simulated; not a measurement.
{"formula": "Sm2Bi2Ti3O12", "space_group": "I4/mmm", "property": "elastic stiffness", "method": {"name": "r²SCAN, from the stresses under small strains with the atoms relaxed, at 0 K", "program": "our DFT code", "known_error": "In our tests of r²SCAN on semiconductors and insulators without moments, the bulk modulus was typically 6% from the measured one (167 crystals), and the shear modulus 4%, mostly too high (57)."}, "notes": ["The values leave out spin–orbit coupling.", "The remaining notes are on the crystal's structure and ground state.", "Sm is calculated as trivalent, with its 4f electrons held in the core, so their moment and levels are left out. Its PAW file is pslibrary's, regenerated with an added f projector that was set by agreement with VASP.", "Sm's empty 4f level may really lie below the conduction band, and narrow the gap.", "The gap in r²SCAN is usually too narrow, unless a real 4f level lies inside it.", "The ground state's values with spin–orbit coupling are our DFT code's without it, plus the changes that VASP finds in r²SCAN, since our DFT code can't add it with our PAW files that hold 4f electrons in the core."], "caution": "Some of these results are doubtful; see the notes after them.", "values": {"bulk_modulus_GPa": null, "shear_modulus_GPa": null, "young_modulus_GPa": null, "poisson_ratio": null, "elastically_stable": null, "elastic_constants_GPa": null, "density_g_per_cm3": 7.45}, "structure": {"cell": {"a": 3.793, "c": 32.663}, "sites": [["Sm", "4e", 0, 0, 0.4343], ["Bi", "4e", 0, 0, 0.289], ["Ti", "2a", 0, 0, 0], ["Ti", "4e", 0, 0, 0.1271], ["O", "4c", 0, 0.5, 0], ["O", "4d", 0, 0.5, 0.25], ["O", "4e", 0, 0, 0.0587], ["O", "4e", 0, 0, 0.1815], ["O", "8g", 0, 0.5, 0.1136]], "relaxed_in": "r²SCAN", "starting_structure": "a calculated one from the Materials Project"}, "ground_state": {"method": "r²SCAN", "program": "our DFT code", "energy_above_hull_meV_per_atom": 35, "magnetic_order_without_4f_moments": "none"}, "notes_on_the_results": {"notes": ["A strain of about 1% moves atoms by up to 0.15 Å, too far for the stresses to be taken as linear in it, so there are no reliable elastic constants. The crystal is very soft along that motion, or unstable. Atoms of the site O4, counting that element's sites in the structure's order, move furthest, one of them roughly along a, under the strain ε₂ = +1%, ε₅ = −1.5% (x along a and y in the plane of a and b).", "A linear fit to the stresses all the same gives, in GPa, C₁₁ = 319, C₁₂ = 75.2, C₁₃ = 95.2, C₃₃ = 176, C₄₄ = −13.5, C₆₆ = 97.4 (atoms relaxed under strains of about 1%, x along a and y in the plane of a and b). By those the crystal would be mechanically unstable, but such a fit can't show that it is. These numbers may be far off, and don't count as results."]}, "run_times": {"this_property": ["Our DFT code, r²SCAN relaxation in a fixed cell for the elastic constants, 4 runs (19 atoms, 81 k-points): from 49 s to 2.8 min (both of those: 7 steps) on 4 vCPUs, summing to 8.2 min."]}}